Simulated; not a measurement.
{"formula": "YMg8Ni4", "space_group": "I4/mmm", "property": "relaxed structure and formation energy", "method": {"name": "r²SCAN", "program": "dft", "known_error": "On alloys and other crystals with few anions or none in our tests, it missed measured formation enthalpies by 0.05 eV per atom and volumes by 1.5% on average. Its competing phases and elements may have used any of our builds. Put on one zero, their energies agreed within 0.13 meV per atom in nine of ten, but about one magnetic run in fifty ended in another state."}, "notes": ["A learned potential took the relaxation's first steps, and DFT finished it. No distortion of lower symmetry was looked for, except any that an order of spins or orbitals brings, so the crystal may be unstable against one.", "The hull is built from a list of measured and predicted phases of these elements, in the same method. Most of those were relaxed by a learned potential and then loosely by DFT, which in a few left the potential's cell as it was.", "In our tests the cohesive energies of 22 transition metals missed by 0.4 eV per atom on average, and a compound carries its elements' errors in proportion.", "The states at the Fermi level are averaged over about 0.1 eV.", "A label such as Mg1 counts that element's sites, in the structure's order.", "The formation energy is relative to hcp Y (ferromagnetic in r²SCAN, unlike the real metal; the moments lower that metal by about 40 meV per Y atom), hcp Mg and ferromagnetic fcc Ni.", "Our list of phases has no other structure of this formula, so none was compared."], "values": {"formation_energy_eV_per_atom": -0.096, "energy_above_hull_meV_per_atom": 60, "cohesive_energy_eV_per_atom": 2.9, "band_gap_eV": 0.0, "states_at_fermi_level_per_eV_per_atom": 0.51, "unenhanced_sommerfeld_coefficient_mJ_per_K2_per_mol_of_atoms": 1.19, "density_g_per_cm3": 3.81, "volume_Å3_per_atom": 17.37, "magnetic_order": "none", "dimensions_of_bonding": 3, "is_polar": false, "nearest_neighbours_Å": {"Mg–Ni": 2.67, "Y–Mg": 3.08}, "neighbours": {"Y": "12 Mg (4 at 3.08 and 8 at 3.36 Å) and 8 Ni at 3.51 Å", "Mg1": "4 Ni at 2.77 Å, 9 Mg (5 at 2.88 to 3.02 and 4 at 3.42 Å) and 1 Y at 3.08 Å", "Mg2": "4 Ni at 2.67 Å, 6 Mg (2 at 2.86, 2 at 2.88 and 2 at 2.98 Å) and 2 Y at 3.36 Å [distorted icosahedron]", "Ni": "8 Mg (4 at 2.67 and 4 at 2.77 Å), 2 Ni at 2.68 Å and 2 Y at 3.51 Å [icosahedron]"}, "lowest_mixture_of_other_formulas": [{"formula": "Mg", "share_of_atoms": 0.538}, {"formula": "YMgNi4", "space_group": "F-43m", "share_of_atoms": 0.462, "formation_energy_eV_per_atom": -0.337, "structure_is_from": "the Materials Project"}], "energy_above_that_mixture_meV_per_atom": 60}, "structure": {"cell": {"a": 9.18, "c": 5.358}, "sites": [["Y", "2a", 0, 0, 0], ["Mg", "8i", 0.3357, 0, 0], ["Mg", "8j", 0.2796, 0.5, 0], ["Ni", "8f", 0.25, 0.25, 0.25]], "relaxed_in": "r²SCAN", "before_relaxation": {"source": "a calculated one from the Alexandria database", "space_group": "I4/mmm", "cell": {"a": 9.24, "c": 5.387}, "sites": [["Y", "2a", 0, 0, 0], ["Mg", "8i", 0.3359, 0, 0], ["Mg", "8j", 0.2798, 0.5, 0], ["Ni", "8f", 0.25, 0.25, 0.25]]}}, "notes_on_the_results": {"notes": ["No lower state came from starting with parallel spins."]}, "run_times": {"relaxation_and_ground_state": ["The learned potential PET-OMat, first guess at the structure, which DFT may not use (13 atoms): 11 s on 4 vCPUs (AMD EPYC).", "r²SCAN single point, 5 runs (13 atoms): from 10 s (160 k-points, light settings) to 18 s (384 k-points) on 4 vCPUs (AMD EPYC), summing to 74 s.", "r²SCAN relaxation (13 atoms, 160 k-points, 5 steps): 13 s on 16 vCPUs (AMD EPYC).", "r²SCAN single point with band energies (13 atoms, 180 k-points, bands at 129 k-points): 9 s on 16 vCPUs (AMD EPYC).", "Together these used 12 vCPU-minutes."]}}